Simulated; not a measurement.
{"formula": "Na4In3GaS8", "space_group": "R-3m", "property": "orbital make-up of the electronic states", "method": {"name": "r²SCAN, with Löwdin's projections of the states", "program": "our DFT code", "known_error": "In our tests on 61 crystals, our DFT code and VASP agreed within 0.05 eV on a centre and 1 point on a share nine times in ten, but another choice of orbitals often changes a share by 10 to 60% of itself, and typically moves a centre by 0.1 eV, or by 0.3 for an early metal's d and 0.7 for a metal's p."}, "notes": ["Our DFT code projects the states on free atoms' orbitals, made orthogonal by Löwdin's method, and our own script averages over energy, so counts and shares are approximate.", "A shell's centre is the mean energy of the middle 80% of its filled states, over all its element's atoms, and its marks are the means around their 10% and 90% points. Its count includes its share of the bonds, so a formally empty shell has one too.", "Energies are from the valence-band top, and states are counted down to −17 eV. A shell may have gaps between its marks, so its centre is a mean and needn't be a level. Weight in a distant band can pull a mark far out, and the centre too.", "The shares of the highest filled and the lowest empty state are means over any states that are degenerate with them. Those within 0.3 eV can differ, since a flatter band nearby can outweigh that state.", "The rest of the states lies in shells that aren't named, such as most elements' outer s, or in no orbital, as between the atoms. Most metals' empty p shells aren't projected on, so their neighbours' counts and shares take in part of that weight.", "These states are calculated without spin–orbit coupling, which would split In 5p.", "The remaining notes are on the crystal's structure and ground state.", "The gap in r²SCAN is typically 20 to 30% too narrow, by our tests."], "structure": {"cell": {"a": 7.545, "c": 19.862}, "sites": [["Na", "3a", 0, 0, 0], ["Na", "9e", 0.5, 0, 0], ["In", "9d", 0.5, 0, 0.5], ["Ga", "3b", 0, 0, 0.5], ["S", "6c", 0, 0, 0.2404], ["S", "18h", 0.1602, 0.8398, 0.5715]], "relaxed_in": "r²SCAN", "starting_structure": "a calculated one from the Alexandria database"}, "values": {"filled_shells": {"In 5s": {"electrons_per_atom": 0.9, "centre_eV": -5.57, "lower_mark_eV": -12.3, "upper_mark_eV": -3.8}, "In 5p": {"electrons_per_atom": 1.6, "centre_eV": null, "lower_mark_eV": null, "upper_mark_eV": -1.4}, "Ga 4s": {"electrons_per_atom": 1.0, "centre_eV": -6.19, "lower_mark_eV": -12.6, "upper_mark_eV": -4.4}, "Ga 4p": {"electrons_per_atom": 1.7, "centre_eV": null, "lower_mark_eV": null, "upper_mark_eV": -1.6}, "S 3p": {"electrons_per_atom": 4.8, "centre_eV": -1.74, "lower_mark_eV": -4.4, "upper_mark_eV": -0.3}}, "shares_within_0.3_eV_of_the_valence_band_top_percent": {"S 3p": 97, "In 5p": 1, "the rest": 2}, "shares_within_0.3_eV_of_the_conduction_band_bottom_percent": {"Ga 4s": 39, "S 3p": 29, "In 5s": 4, "the rest": 28}, "shares_of_the_highest_filled_state_percent": {"S 3p": 98, "the rest": 2}, "shares_of_the_lowest_empty_state_percent": {"Ga 4s": 40, "S 3p": 25, "In 5s": 2, "the rest": 32}}, "ground_state": {"method": "r²SCAN", "program": "our DFT code", "energy_above_hull_meV_per_atom": 43, "magnetic_order": "none"}, "notes_on_the_results": {"notes": ["Part of In 5p lies far down, among the s bands, which pull its lower mark down to −12.3 eV, and can pull its centre too, which comes out at −5.71 eV, so neither is given as a value.", "Part of Ga 4p lies far down, among the s bands, which pull its lower mark down to −12.2 eV, and can pull its centre too, which comes out at −5.67 eV, so neither is given as a value."]}, "run_times": {"this_property": ["Our DFT code, r²SCAN single point with density of states (16 atoms, 4×4×4 k-mesh, 9×9×9 k-mesh for the density of states): 19 s on 16 vCPUs (Intel Xeon)."]}}